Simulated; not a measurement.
{"material": "amorphous Y₅₇Si₂₉Al₁₄ oxide", "family": "amorphous high-κ oxides", "design": {"base": "Y", "second": "Si", "second_percent": 29, "third": "Al", "third_percent": 14, "fourth": null, "fourth_percent": 0, "nitrogen": 0}, "nominal_atomic_percent": {"Al": 5.29, "O": 62.19, "Si": 10.96, "Y": 21.55}, "method": "One cell of this glass, which learned potentials quenched from the melt and DFT then relaxed. One cell's values scatter about the glass's. Springs kept the hot anions from pairing. So fast a quench leaves more disorder than a real glass has, and the composition may really crystallise or unmix. VASP then calculated the cells in r²SCAN+rVV10 at one k-point, without spin. A cell counts as relaxed if no force is over 0.15 eV/Å. A learned potential proposes how the ions follow a strain or a field, and directions in which it slides are pinned. That can leave one cell's modulus a fifth too high. The moduli are Voigt's averages, an upper bound. Neighbours are counted within 1.32 times the cation's usual distance to its three nearest anions, and their means are over the cations. The mean bond length averages each kind of bond's median. The formation energy is from the elements' crystals and molecules, whose runs had their own cutoff and k-meshes, with no correction. The electrons' responses are plain r²SCAN's. The spectrum is of independent electrons on a finer mesh, with the empty bands raised by HSE06's shift. Tauc's line is fitted where α is 30,000 to 200,000 per cm, and no gap is given where it ends well below the cells' lowest transitions. The index is at 633 nm, from ε∞ in a finite field, with that spectrum's dispersion.", "check_against_measurements": {"summary": "Against measurements on dense films and bulk glasses of oxides and oxynitrides, this method's mean error, and its root-mean-square error in a change, were: density 1% low and 5% (45 cases); Young's modulus 18% low and 21% (29 cases); index 1% high and 3% (34 cases); dielectric constant κ 3% low and 37% (76 cases); Tauc gap 13% low and 23% (31 cases, and 1 with no value). Over amorphous materials of all sorts, they were 1% high and 2% for 50 bond lengths, and 1% high and 13% for 53 coordination numbers. No formation energy or thermal conductivity was compared.", "properties": {"density": {"bar": "met", "least_change_taken_as_resolved": "12%"}, "Young's modulus": {"bar": "missed, with an error in a change of 21% (23% among films), against a bar of 11% and 64% for predicting no change", "least_change_taken_as_resolved": "26%"}, "refractive index": {"bar": "missed, with an error in a change of 4.1% among films, against a bar of 3.5% and 19% for predicting no change", "least_change_taken_as_resolved": "7%"}, "dielectric constant κ": {"bar": "missed, with an error in a change of 37% (45% among films), against a bar of 15% and 90% for predicting no change", "least_change_taken_as_resolved": "57%"}, "Tauc gap": {"bar": "missed, with an error in a change of 23%, against a bar of 9% and 39% for predicting no change", "least_change_taken_as_resolved": "26%"}, "mean bond length": {"bar": "missed, with an error in a change of 2.7% among films, against a bar of 2% and 22% for predicting no change", "least_change_taken_as_resolved": "4%"}, "mean coordination number": {"bar": "missed, with an error in a change of 13% (15% among films), against a bar of 10% and 69% for predicting no change", "least_change_taken_as_resolved": "17%"}}}, "atoms_in_the_cell": {"Al": 5, "O": 61, "Si": 11, "Y": 21}, "density_g_per_cm3": 4.144, "youngs_modulus_gpa": 99.593, "mean_coordination": 5.432, "mean_bond_length_angstrom": 2.099, "formation_energy_ev_per_atom": -3.534, "static_dielectric_constant": 12.095, "refractive_index": 1.8, "tauc_gap_ev": 5.704, "bulk_modulus_gpa": 78.744, "shear_modulus_gpa": 38.626, "electronic_dielectric_constant": 3.173, "hse06_gap_between_levels_at_gamma_ev": 5.051, "failures": [], "structure_from_the_learned_potential": {"cubic_cell_side_angstrom": 10.978, "positions_angstrom": {"Al": [[3.8, 6.686, 2.055], [9.992, 0.605, 5.398], [5.86, 6.912, 0.071], [6.923, 4.402, 0.857], [9.562, 9.167, 7.466]], "O": [[4.974, 7.761, 1.337], [4.673, 7.133, 9.573], [10.838, 4.969, 0.414], [9.109, 0.213, 3.91], [9.003, 5.95, 3.489], [10.451, 9.992, 0.677], [8.687, 8.354, 5.985], [0.074, 8.268, 3.507], [8.546, 5.933, 8.125], [1.241, 0.832, 2.561], [0.771, 10.339, 9.63], [4.457, 10.623, 0.748], [5.602, 5.134, 10.863], [5.713, 0.781, 3.163], [10.289, 10.735, 7.07], [6.263, 7.768, 7.189], [3.327, 9.88, 6.292], [4.56, 5.558, 3.132], [3.863, 9.936, 3.471], [7.622, 10.495, 1.312], [7.639, 3.954, 6.692], [0.817, 6.036, 8.282], [0.088, 2.053, 4.751], [0.965, 1.667, 8.19], [2.867, 4.291, 9.27], [9.88, 3.667, 8.175], [0.712, 7.728, 10.739], [10.328, 2.391, 10.593], [0.771, 5.144, 3.645], [5.006, 1.428, 9.777], [4.743, 5.457, 6.987], [0.811, 10.723, 5.017], [6.054, 3.421, 8.807], [1.739, 6.94, 5.803], [4.677, 3.631, 4.651], [7.874, 9.718, 7.8], [7.15, 6.111, 1.476], [6.612, 2.635, 0.336], [7.653, 8.226, 2.993], [2.846, 1.404, 4.497], [2.356, 8.063, 8.197], [8.002, 2.784, 4.368], [6.116, 1.829, 6.18], [8.46, 4.439, 10.835], [0.025, 8.231, 6.998], [9.972, 5.007, 5.975], [2.59, 7.259, 3.157], [3.335, 10.534, 9.082], [9.717, 8.754, 9.356], [7.711, 1.143, 9.416], [2.705, 1.738, 0.312], [2.728, 5.905, 0.91], [5.655, 9.863, 9.556], [6.343, 9.737, 5.478], [9.461, 7.343, 1.333], [4.073, 3.21, 2.096], [7.322, 7.498, 10.206], [9.43, 3.106, 1.925], [2.43, 3.845, 6.286], [6.542, 3.802, 2.523], [8.824, 1.617, 6.421]], "Si": [[8.252, 6.853, 2.365], [5.059, 4.0, 3.138], [9.02, 4.664, 7.244], [4.503, 10.87, 10.133], [6.506, 2.166, 9.741], [9.816, 3.699, 0.453], [0.01, 9.138, 10.376], [7.208, 8.884, 6.513], [1.271, 7.257, 7.331], [7.557, 2.496, 5.882], [1.298, 1.09, 4.185]], "Y": [[9.395, 6.468, 10.178], [1.638, 10.696, 7.605], [0.806, 0.944, 0.325], [5.807, 9.558, 2.383], [2.75, 5.235, 4.683], [9.415, 9.563, 2.569], [7.574, 1.63, 2.492], [4.809, 0.241, 5.15], [3.577, 1.056, 2.264], [4.539, 3.443, 6.851], [2.205, 8.957, 4.443], [1.188, 3.804, 7.956], [4.033, 3.408, 10.821], [9.951, 3.879, 3.948], [2.572, 6.413, 9.826], [4.445, 8.76, 8.004], [9.722, 1.527, 8.458], [10.229, 7.024, 5.068], [7.682, 9.769, 10.106], [6.23, 5.825, 8.393], [0.716, 6.563, 1.946]]}}, "structure_relaxed_by_dft": {"cubic_cell_side_angstrom": 10.962, "positions_angstrom": {"Al": [[3.824, 6.659, 2.055], [9.96, 0.6, 5.41], [5.86, 6.899, 0.061], [6.91, 4.391, 0.842], [9.53, 9.126, 7.446]], "O": [[4.971, 7.75, 1.327], [4.676, 7.127, 9.542], [10.861, 4.965, 0.393], [9.09, 0.202, 3.916], [8.986, 5.921, 3.482], [10.408, 9.976, 0.681], [8.68, 8.305, 5.958], [0.097, 8.259, 3.493], [8.512, 5.928, 8.119], [1.243, 0.784, 2.606], [0.709, 10.402, 9.607], [4.439, 10.62, 0.749], [5.58, 5.122, 10.839], [5.707, 0.786, 3.157], [10.239, 10.7, 7.057], [6.217, 7.741, 7.106], [3.351, 9.858, 6.28], [4.59, 5.551, 3.151], [3.86, 9.926, 3.462], [7.605, 10.479, 1.316], [7.613, 3.964, 6.662], [0.782, 6.046, 8.294], [0.078, 2.044, 4.757], [0.963, 1.675, 8.043], [2.853, 4.291, 9.226], [9.836, 3.656, 8.191], [0.756, 7.764, 10.736], [10.349, 2.399, 10.541], [0.751, 5.177, 3.679], [4.975, 1.454, 9.764], [4.667, 5.462, 6.936], [0.816, 10.7, 5.06], [6.052, 3.434, 8.773], [1.742, 6.927, 5.811], [4.721, 3.601, 4.669], [7.838, 9.662, 7.773], [7.128, 6.098, 1.461], [6.61, 2.635, 0.33], [7.639, 8.201, 2.992], [2.852, 1.402, 4.53], [2.351, 8.066, 8.196], [7.979, 2.762, 4.358], [6.1, 1.819, 6.211], [8.466, 4.433, 10.845], [0.032, 8.239, 6.966], [9.968, 4.986, 5.985], [2.611, 7.238, 3.156], [3.309, 10.534, 9.069], [9.712, 8.732, 9.329], [7.692, 1.145, 9.393], [2.67, 1.753, 0.349], [2.76, 5.85, 0.91], [5.647, 9.874, 9.539], [6.365, 9.729, 5.41], [9.455, 7.319, 1.333], [4.077, 3.208, 2.124], [7.318, 7.506, 10.192], [9.491, 3.063, 1.915], [2.413, 3.843, 6.253], [6.56, 3.797, 2.516], [8.809, 1.624, 6.429]], "Si": [[8.237, 6.827, 2.356], [5.084, 3.988, 3.156], [8.993, 4.653, 7.244], [4.483, 10.874, 10.117], [6.484, 2.178, 9.715], [9.833, 3.694, 0.443], [0.01, 9.152, 10.351], [7.195, 8.849, 6.457], [1.26, 7.259, 7.335], [7.536, 2.489, 5.88], [1.301, 1.081, 4.225]], "Y": [[9.386, 6.463, 10.153], [1.617, 10.66, 7.569], [0.774, 0.949, 0.401], [5.806, 9.541, 2.396], [2.79, 5.251, 4.704], [9.398, 9.537, 2.579], [7.568, 1.615, 2.471], [4.818, 0.249, 5.149], [3.576, 1.05, 2.278], [4.505, 3.43, 6.86], [2.209, 8.945, 4.433], [1.162, 3.808, 7.918], [3.965, 3.44, 10.841], [9.938, 3.867, 3.951], [2.572, 6.409, 9.814], [4.441, 8.766, 7.992], [9.726, 1.498, 8.457], [10.256, 6.986, 5.047], [7.676, 9.76, 10.095], [6.19, 5.823, 8.33], [0.732, 6.551, 1.944]]}}, "run_times": ["melt and quench on the learned potential PET-MAD-S 1.6 (with VASP's single points, to correct its pressure), 6 runs (98 to 103 atoms): 4,275 to 8,109 s each on 4 vCPUs (AMD EPYC, Intel Xeon).", "r²SCAN+rVV10 relaxation in VASP, 6 runs (98 to 103 atoms): 344 to 2,170 s each on 16 vCPUs (AMD EPYC).", "r²SCAN response to a field in VASP, 4 runs (98 to 103 atoms): 2,035 to 2,442 s each on 16 vCPUs (AMD EPYC, Intel Xeon).", "r²SCAN+rVV10 force constants in VASP, 4 runs (98 to 103 atoms): 468 to 758 s each on 16 vCPUs (AMD EPYC, Intel Xeon).", "r²SCAN+rVV10 elastic constants in VASP, 6 runs (98 to 103 atoms): 618 to 1,063 s each on 16 vCPUs (AMD EPYC).", "HSE06 levels in VASP, 4 runs (98 to 103 atoms): 180 to 297 s each on 16 vCPUs (AMD EPYC).", "r²SCAN optical spectrum in VASP, 4 runs (98 to 103 atoms): 568 to 1,059 s each on 16 vCPUs (AMD EPYC, Intel Xeon)."]}